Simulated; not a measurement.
{"material": "amorphous SiO₂/largely crystalline HfO₂ with an oxide layer of 75% Sc and 25% P", "family": "dipole layers between amorphous silica and largely crystalline hafnia", "design": {"dopant": "P", "codopant": "Sc", "share": 75}, "added_cations_1e14_per_cm2": {"P": 1.81, "Sc": 5.44}, "method": "Learned potentials made this structure. NEP89 quenched the two films, and PET-MAD relaxed them, and then, with every mass set to 25 u, melted the middle of the stack at 5000 K, held it at 3200 K for 4.5 ps, cooled it to 1400 K in 9 ps and then to 100 K, and relaxed it. r²SCAN at 500 eV (PAW, Γ point, dipole correction) then relaxed it for up to 12 steps, towards 0.12 eV/Å. Atoms tagged 0 stayed where the potentials put them, and those tagged 2 moved as one body. The undoped stacks' and crystalline oxides' values were calculated beforehand in the DFT code, with the same PAW files. A threshold shift is the vacuum step of a blank, which is the same stack with a layer of HfO₂, less this stack's. In trials with P alone, no chain of bonds joined the silica to the hafnia in 3 of 16 cells. The shift of such a cell is that of two separate faces with the oxide between them, and not of a bonded gate stack.", "check_against_measurements": "This method missed its check: for six elements, differences between mean shifts were 0.32 V off, where 0.25 was allowed and predicting no change gives 0.44. That supports a large change's direction, and not its size. The other quantities are unchecked. No measured shift was compared for P. Measured with Sc alone, in other stacks: −0.05 V for a whole film of its oxide, with fixed charge taken out (Adachi et al., ECS Transactions 11(4), 157, 2007).", "limits": "There is no silicon channel, gate metal or fixed charge, and the layer was put at the interface by hand. The potentials have no explicit long-range electrostatics. PET-MAD's energies favour large dipoles more than r²SCAN's do, so it probably exaggerates differences between layers. The slab's free faces can set its gap. The melt's height is fixed by an assumed volume for each oxide, which the added thickness mostly repeats.", "note": "This is one small glass. Its step scatters from glass to glass by 0.6 to 1.2 V, depending on the layer, so only the mean of many is a prediction. A state's shares are as the DFT code divides it among the atoms, and another division would give other shares.", "zero_of_the_shifts": "The blank only adds HfO₂ to HfO₂, which should shift nothing, yet its vacuum step lies 0.26 ± 0.05 V from that of the stack with no layer, for an unknown cause. So the zero of these shifts is unsure by about that much, and those from the blank were mostly more negative than the measured ones. This layer's mean shift is negative from the blank and positive from the stack with no layer, so the calculation doesn't show which way it moves a threshold.", "threshold_shift_of_all_cells_V": {"mean": -0.219, "standard_error": 0.077, "cells": 128, "mean_from_the_stack_with_no_layer": 0.046}, "r2SCAN": {"vacuum_step_hafnia_less_silica_eV": -0.195, "slab_gap_eV": 3.732, "highest_filled_state_shares": {"Si": 0.0, "O": 0.96, "Hf": 0.04, "Sc": 0.0, "P": 0.0}, "lowest_empty_state_shares": {"Si": 0.01, "O": 0.27, "Hf": 0.11, "Sc": 0.61, "P": 0.0}, "threshold_shift_V": -1.718, "largest_force_left_eV_per_angstrom": 0.076, "dopants": {"P": {"effective_coordination_number": 3.93, "oxygen_bond_angstrom": 1.537, "share_of_its_oxygens_on_Si": 0.12, "share_of_its_oxygens_on_Hf": 0.62}, "Sc": {"effective_coordination_number": 4.89, "oxygen_bond_angstrom": 2.089, "share_of_its_oxygens_on_Si": 0.44, "share_of_its_oxygens_on_Hf": 0.6}}, "Si_O_Si_bridges": 42, "oxygens_on_one_Si": 12, "O_O_bonds": 0}, "structure_from_the_learned_potentials": {"cell_angstrom": [10.5, 10.5, 29.0], "elements": "Si Si O O O O Si Si O Si Si Si O O Si O O O O O Si Si Si O Si Si O O Si Si O Si O O O O O Si Si O O O O O O O O O O O Si O Si O O O Si O O O Si O O O O O O O O Si Si O O O O O O O O Hf Hf O Hf Hf O O Hf O O Hf Hf O O O Hf O O O O O O O Hf O O Hf Hf Hf Hf O O Hf Hf O O O Hf Hf O O O O O O Hf O O Hf Hf O O O O Hf O O Hf O O O Hf O Hf O O Sc O O O Sc O O Sc P O Sc O O O O P O Sc O Sc O", "tags": "0101000101110111110101010110000011101111000110111011010110100001100110101222221122222221122112121212111111122221122122211121221212122111112211111111111111111111111111", "positions_angstrom": [[0.085, 1.847, 6.199], [1.158, 8.305, 9.26], [5.733, 1.923, 8.861], [4.313, 3.557, 12.081], [9.48, 2.924, 5.568], [9.494, 8.159, 6.139], [8.336, 3.964, 6.194], [9.14, 1.756, 14.744], [6.788, 7.422, 5.909], [1.447, 4.864, 12.861], [6.936, 2.038, 9.96], [2.397, 10.036, 11.642], [6.843, 3.628, 5.62], [4.25, 6.301, 11.487], [4.646, 7.846, 11.217], [0.572, 4.338, 14.127], [6.001, 8.157, 12.119], [9.325, 0.737, 18.72], [8.656, 5.58, 6.09], [5.563, 5.439, 13.568], [0.212, 9.227, 6.49], [3.067, 2.788, 11.301], [4.4, 2.756, 8.466], [0.739, 6.201, 12.335], [8.275, 7.118, 6.571], [8.792, 7.229, 9.642], [1.802, 9.383, 10.288], [4.267, 8.167, 5.127], [3.259, 9.254, 5.878], [3.869, 7.798, 8.246], [1.657, 8.867, 5.766], [5.261, 3.991, 5.881], [8.283, 1.746, 13.378], [8.36, 5.845, 10.292], [9.168, 3.28, 15.431], [4.216, 2.88, 5.256], [3.749, 9.058, 11.964], [7.125, 0.77, 12.77], [5.581, 6.139, 15.056], [3.466, 3.078, 9.751], [1.594, 2.156, 5.65], [10.28, 0.24, 6.003], [2.362, 7.375, 8.674], [4.725, 8.055, 9.624], [2.925, 5.26, 13.463], [8.092, 7.309, 8.191], [8.328, 1.555, 9.257], [1.75, 3.627, 11.788], [7.154, 3.567, 10.465], [3.715, 9.208, 7.448], [8.541, 4.35, 10.85], [8.059, 8.415, 10.462], [5.203, 6.975, 5.806], [7.172, 6.353, 15.356], [8.313, 3.641, 7.775], [7.907, 9.862, 12.602], [7.653, 8.396, 12.015], [0.012, 2.103, 7.8], [10.411, 7.41, 9.785], [4.516, 6.73, 7.246], [3.172, 1.799, 5.927], [5.078, 5.465, 5.181], [3.427, 1.845, 7.538], [1.52, 7.872, 14.806], [9.741, 3.628, 9.966], [3.462, 0.288, 5.37], [4.916, 3.97, 7.493], [4.539, 0.055, 17.419], [6.594, 1.182, 11.295], [9.313, 2.744, 8.668], [4.295, 5.103, 12.626], [0.502, 9.185, 8.108], [1.608, 9.954, 16.787], [4.396, 4.281, 22.06], [1.919, 2.525, 23.818], [4.728, 6.03, 23.871], [9.978, 2.523, 23.872], [1.92, 6.028, 23.818], [3.042, 3.275, 15.785], [0.808, 6.936, 16.379], [3.286, 9.527, 22.344], [7.168, 9.529, 23.816], [5.873, 7.776, 23.446], [0.622, 4.272, 23.447], [4.396, 0.778, 22.061], [1.868, 7.778, 21.859], [0.621, 7.774, 23.446], [6.642, 9.266, 15.589], [0.235, 1.366, 14.614], [0.624, 0.773, 23.447], [8.536, 9.526, 22.344], [0.61, 6.272, 19.128], [6.88, 1.352, 18.052], [9.648, 0.775, 22.06], [4.066, 4.343, 19.594], [7.118, 7.774, 21.859], [4.477, 3.49, 17.827], [1.919, 9.526, 23.818], [8.461, 9.295, 20.242], [7.17, 6.029, 23.819], [7.655, 4.031, 17.769], [3.262, 9.515, 20.214], [7.612, 4.492, 19.642], [2.046, 4.163, 18.962], [9.726, 6.581, 15.043], [2.473, 7.787, 19.544], [8.236, 8.094, 15.888], [3.285, 6.03, 22.345], [5.871, 0.776, 23.447], [4.728, 9.526, 23.871], [7.166, 2.526, 23.816], [7.58, 0.599, 19.768], [1.2, 9.981, 14.841], [9.979, 6.024, 23.869], [1.868, 4.277, 21.861], [4.713, 7.506, 15.154], [8.535, 2.524, 22.346], [8.536, 6.024, 22.344], [4.726, 2.53, 23.873], [0.305, 2.066, 17.204], [8.068, 2.565, 20.188], [5.914, 9.879, 19.812], [9.646, 4.272, 22.061], [7.544, 7.91, 18.124], [3.286, 2.529, 22.344], [7.118, 0.776, 21.86], [9.755, 9.192, 14.873], [5.871, 4.278, 23.448], [0.801, 0.356, 18.359], [7.116, 4.278, 21.862], [8.491, 6.232, 20.158], [1.868, 0.779, 21.86], [9.647, 7.775, 22.057], [9.46, 7.834, 19.281], [3.393, 9.867, 14.854], [4.514, 7.906, 18.575], [8.774, 2.4, 17.552], [9.967, 4.01, 18.976], [4.397, 7.778, 22.058], [9.978, 9.524, 23.871], [4.178, 0.621, 19.354], [0.679, 8.959, 19.365], [6.179, 7.852, 19.573], [9.827, 7.911, 17.273], [2.349, 1.22, 18.999], [8.893, 4.965, 14.238], [5.468, 2.587, 15.714], [4.291, 2.493, 20.267], [1.292, 9.72, 12.776], [5.004, 9.258, 13.982], [0.747, 4.943, 17.011], [2.351, 7.505, 17.509], [1.044, 3.166, 15.728], [0.717, 4.787, 18.625], [8.494, 7.382, 12.904], [10.468, 7.699, 13.36], [2.847, 1.139, 11.54], [3.255, 6.094, 20.263], [8.756, 4.385, 12.426], [4.839, 5.04, 16.013], [4.46, 3.544, 16.302], [5.822, 5.466, 19.601], [6.173, 0.714, 16.245], [5.894, 0.56, 13.788], [3.716, 8.822, 16.692], [8.302, 1.059, 15.954]]}, "structure_after_r2SCAN": {"cell_angstrom": [10.5, 10.5, 29.0], "elements": "Si Si O O O O Si Si O Si Si Si O O Si O O O O O Si Si Si O Si Si O O Si Si O Si O O O O O Si Si O O O O O O O O O O O Si O Si O O O Si O O O Si O O O O O O O O Si Si O O O O O O O O Hf Hf O Hf Hf O O Hf O O Hf Hf O O O Hf O O O O O O O Hf O O Hf Hf Hf Hf O O Hf Hf O O O Hf Hf O O O O O O Hf O O Hf Hf O O O O Hf O O Hf O O O Hf O Hf O O Sc O O O Sc O O Sc P O Sc O O O O P O Sc O Sc O", "tags": "0101000101110111110101010110000011101111000110111011010110100001100110101222221122222221122112121212111111122221122122211121221212122111112211111111111111111111111111", "positions_angstrom": [[0.085, 1.847, 6.199], [1.159, 8.298, 9.253], [5.733, 1.923, 8.861], [4.364, 3.481, 12.056], [9.48, 2.924, 5.568], [9.494, 8.159, 6.139], [8.336, 3.964, 6.194], [9.234, 1.639, 14.716], [6.788, 7.422, 5.909], [1.491, 4.764, 12.849], [6.94, 2.028, 9.96], [2.458, 9.973, 11.621], [6.843, 3.628, 5.62], [4.302, 6.235, 11.464], [4.698, 7.778, 11.195], [0.639, 4.235, 14.122], [6.054, 8.086, 12.092], [9.468, 0.55, 18.654], [8.656, 5.58, 6.09], [5.623, 5.334, 13.529], [0.212, 9.227, 6.49], [3.112, 2.715, 11.294], [4.4, 2.756, 8.466], [0.771, 6.085, 12.304], [8.275, 7.118, 6.571], [8.807, 7.207, 9.636], [1.824, 9.372, 10.264], [4.267, 8.167, 5.127], [3.259, 9.254, 5.878], [3.869, 7.798, 8.246], [1.657, 8.867, 5.766], [5.261, 3.991, 5.881], [8.339, 1.696, 13.37], [8.364, 5.829, 10.29], [9.281, 3.144, 15.434], [4.216, 2.88, 5.256], [3.797, 8.982, 11.922], [7.162, 0.739, 12.764], [5.676, 6.012, 15.021], [3.465, 3.062, 9.745], [1.594, 2.156, 5.65], [10.28, 0.24, 6.003], [2.362, 7.375, 8.674], [4.756, 8.014, 9.605], [2.972, 5.179, 13.429], [8.092, 7.309, 8.191], [8.33, 1.552, 9.246], [1.787, 3.516, 11.796], [7.166, 3.555, 10.469], [3.715, 9.208, 7.448], [8.554, 4.337, 10.859], [8.107, 8.402, 10.46], [5.203, 6.975, 5.806], [7.264, 6.217, 15.326], [8.313, 3.641, 7.775], [7.934, 9.832, 12.584], [7.703, 8.362, 12.011], [0.012, 2.103, 7.8], [10.427, 7.379, 9.765], [4.516, 6.73, 7.246], [3.172, 1.799, 5.927], [5.078, 5.465, 5.181], [3.427, 1.845, 7.538], [1.584, 7.746, 14.76], [9.748, 3.623, 9.962], [3.462, 0.288, 5.37], [4.916, 3.97, 7.493], [4.681, -0.096, 17.374], [6.619, 1.162, 11.292], [9.313, 2.744, 8.668], [4.343, 5.026, 12.596], [0.502, 9.185, 8.108], [1.749, 9.817, 16.745], [4.623, 4.127, 22.016], [2.146, 2.372, 23.774], [4.955, 5.877, 23.827], [10.205, 2.369, 23.828], [2.146, 5.874, 23.774], [3.175, 3.137, 15.725], [0.93, 6.788, 16.343], [3.512, 9.374, 22.3], [7.395, 9.375, 23.772], [6.1, 7.623, 23.402], [0.849, 4.119, 23.403], [4.623, 0.625, 22.017], [2.095, 7.624, 21.815], [0.848, 7.62, 23.402], [6.741, 9.141, 15.537], [0.325, 1.247, 14.563], [0.851, 0.62, 23.403], [8.763, 9.372, 22.3], [0.766, 6.125, 19.06], [7.009, 1.203, 18.033], [9.875, 0.621, 22.016], [4.224, 4.198, 19.546], [7.345, 7.62, 21.815], [4.603, 3.333, 17.78], [2.146, 9.372, 23.774], [8.653, 9.146, 20.201], [7.397, 5.875, 23.775], [7.807, 3.888, 17.743], [3.47, 9.344, 20.168], [7.792, 4.346, 19.615], [2.208, 4.03, 18.902], [9.804, 6.466, 15.024], [2.644, 7.641, 19.504], [8.341, 7.962, 15.871], [3.512, 5.876, 22.301], [6.098, 0.623, 23.403], [4.954, 9.373, 23.827], [7.393, 2.372, 23.772], [7.745, 0.436, 19.73], [1.289, 9.852, 14.819], [10.206, 5.87, 23.825], [2.095, 4.123, 21.817], [4.819, 7.382, 15.114], [8.762, 2.37, 22.302], [8.762, 5.871, 22.3], [4.952, 2.376, 23.829], [0.454, 1.913, 17.16], [8.265, 2.407, 20.119], [6.088, 9.707, 19.76], [9.873, 4.119, 22.017], [7.684, 7.773, 18.073], [3.512, 2.375, 22.3], [7.345, 0.622, 21.816], [9.846, 9.076, 14.845], [6.097, 4.124, 23.404], [0.948, 0.203, 18.314], [7.342, 4.124, 21.818], [8.684, 6.079, 20.104], [2.095, 0.625, 21.816], [9.873, 7.622, 22.013], [9.626, 7.695, 19.237], [3.489, 9.718, 14.804], [4.673, 7.745, 18.499], [8.915, 2.255, 17.548], [10.136, 3.851, 18.93], [4.624, 7.625, 22.014], [10.205, 9.37, 23.827], [4.345, 0.474, 19.311], [0.855, 8.81, 19.322], [6.317, 7.692, 19.522], [9.978, 7.796, 17.228], [2.517, 1.031, 18.95], [8.964, 4.83, 14.276], [5.614, 2.481, 15.666], [4.449, 2.347, 20.217], [1.372, 9.638, 12.759], [5.118, 9.152, 13.958], [0.885, 4.786, 16.957], [2.475, 7.383, 17.453], [1.167, 3.02, 15.684], [0.875, 4.638, 18.568], [8.536, 7.359, 12.913], [10.521, 7.588, 13.346], [2.926, 1.065, 11.516], [3.445, 5.956, 20.215], [8.782, 4.348, 12.429], [4.944, 4.917, 15.99], [4.585, 3.411, 16.257], [5.994, 5.302, 19.559], [6.295, 0.597, 16.222], [5.946, 0.492, 13.784], [3.849, 8.674, 16.651], [8.419, 0.922, 15.925]]}, "run_times": ["melt and quench of 2 cells with the learned potential PET-MAD, 64 runs (166 atoms): 2,189 to 5,757 s each on 4 vCPUs (AMD EPYC, Intel Xeon).", "r²SCAN relaxation, 128 runs (166 atoms): 149 to 872 s each on 16 vCPUs (AMD EPYC, Intel Xeon).", "HSE06 single point, 4 runs (166 atoms): 520 to 951 s each on 16 vCPUs (AMD EPYC, Intel Xeon)."]}